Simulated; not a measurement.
{"formula": "ScCo2In", "space_group": "Pmma", "property": "orbital make-up of the electronic states", "method": {"name": "r²SCAN, with Löwdin's projections of the states", "program": "our DFT code", "known_error": "In our tests on 61 crystals, our DFT code and VASP agreed within 0.05 eV on a centre and 1 point on a share nine times in ten, but another choice of orbitals often changes a share by 10 to 60% of itself, and typically moves a centre by 0.1 eV, or by 0.3 for an early metal's d and 0.7 for a metal's p."}, "notes": ["Our DFT code projects the states on free atoms' orbitals, made orthogonal by Löwdin's method, and our own script averages over energy, so counts and shares are approximate.", "A shell's centre is the mean energy of the middle 80% of its filled states, over all its element's atoms, and its marks are the means around their 10% and 90% points. Its count includes its share of the bonds, so a formally empty shell has one too.", "Energies are from the Fermi level, and states are counted down to −12 eV, or −17 for Sc 3d, In 5s and In 5p. A shell may have gaps between its marks, so its centre is a mean and needn't be a level. Weight in a distant band can pull a mark far out, and the centre too.", "Densities of states are of both spins, and are converged to about 5%, except beside narrow peaks and in dips. Those at the Fermi level are averaged over about 0.1 eV, so beside a steep edge they take in its tail.", "The rest of the states lies in shells that aren't named, such as most elements' outer s, or in no orbital, as between the atoms. Most metals' empty p shells aren't projected on, so their neighbours' counts and shares take in part of that weight.", "The d shell of Sc is wide enough to take in part of the neighbours' states, so its weight in the filled states and at the Fermi level can be too high.", "These states are calculated without spin–orbit coupling, which would split In 5p.", "The remaining notes are on the crystal's structure and ground state.", "r²SCAN puts the magnetic metals Cr, Fe and Co too low in energy beside many of their compounds, so one that has been made can seem unstable, most of all where that element is among its competing phases.", "r²SCAN can give a metal moments that are too large, or that the real one lacks, and can choose the wrong order."], "caution": "The crystal's structure or ground state is in some doubt; see the notes after the results.", "structure": {"cell": {"a": 4.816, "b": 3.943, "c": 6.977}, "sites": [["Sc", "2e", 0.25, 0, 0.2822], ["Co", "2b", 0, 0.5, 0], ["Co", "2e", 0.25, 0, 0.9117], ["In", "2f", 0.25, 0.5, 0.6364]], "relaxed_in": "r²SCAN", "starting_structure": "a calculated one from the Alexandria database"}, "values": {"filled_shells": {"Sc 3d": {"electrons_per_atom": 1.9, "centre_eV": -2.07, "lower_mark_eV": -5.1, "upper_mark_eV": -0.3}, "Co 3d": {"electrons_per_atom": 7.7, "centre_eV": -2.81, "lower_mark_eV": -4.6, "upper_mark_eV": -1.1}, "In 5s": {"electrons_per_atom": 1.2, "centre_eV": -6.33, "lower_mark_eV": -8.4, "upper_mark_eV": -2.7}, "In 5p": {"electrons_per_atom": 2.6, "centre_eV": -3.02, "lower_mark_eV": -6.5, "upper_mark_eV": -0.7}}, "states_at_the_fermi_level_per_eV_per_atom": 0.54, "mean_states_per_eV_per_atom_in_ranges_from_the_fermi_level": {"−1.5 to 0 eV": 0.67, "−0.3 to 0 eV": 0.61, "0 to 0.3 eV": 0.65, "0 to 1.5 eV": 0.97}, "shares_at_the_fermi_level_percent": {"Co 3d": 57, "Sc 3d": 24, "In 5p": 9, "In 5s": 1, "the rest": 9}, "states_at_the_fermi_level_per_eV_per_atom_of_its_element": {"Sc 3d": 0.53, "Co 3d": 0.61, "In 5s": 0.027, "In 5p": 0.2}}, "ground_state": {"method": "r²SCAN", "program": "our DFT code", "energy_above_hull_meV_per_atom": 4, "magnetic_order": "antiferromagnetic", "kind_of_order_is_decided_in_this_method": false}, "notes_on_the_results": {"notes": ["Within 1.5 eV of the Fermi level the density of states, per eV and atom and averaged over about 0.1 eV, is highest (1.14) at the upper end of that range. Within 1.5 eV of the Fermi level it is lowest (0.51) at −0.90 eV.", "The remaining notes are on the crystal's structure and ground state.", "The magnetic order is undecided, since the lowest states are too close to rank with confidence."]}, "run_times": {"this_property": ["Our DFT code, r²SCAN single point with density of states (16 atoms, 216 k-points, 1,190-point k-mesh for the density of states, spin-polarised): 89 s on 16 vCPUs (AMD EPYC)."]}}